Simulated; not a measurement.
{"formula": "ScCrZn4", "space_group": "F-43m", "property": "orbital make-up of the electronic states", "method": {"name": "r²SCAN, with Löwdin's projections of the states", "program": "our DFT code", "known_error": "In our tests on 61 crystals, our DFT code and VASP agreed within 0.05 eV on a centre and 1 point on a share nine times in ten, but another choice of orbitals often changes a share by 10 to 60% of itself, and typically moves a centre by 0.1 eV, or by 0.3 for an early metal's d and 0.7 for a metal's p."}, "notes": ["Our DFT code projects the states on free atoms' orbitals, made orthogonal by Löwdin's method, and our own script averages over energy, so counts and shares are approximate.", "A shell's centre is the mean energy of the middle 80% of its filled states, over all its element's atoms, and its marks are the means around their 10% and 90% points. Its count includes its share of the bonds, so a formally empty shell has one too.", "In our tests against measurement (in arXiv:1505.05245 and arXiv:2007.11150), r²SCAN put the d states of Zn and Cd 1.6 to 3.2 eV too high.", "Energies are from the Fermi level, and states are counted down to −17 eV. A shell may have gaps between its marks, so its centre is a mean and needn't be a level. Weight in a distant band can pull a mark far out, and the centre too.", "Densities of states are of both spins, and are converged to about 5%, except beside narrow peaks and in dips. Those at the Fermi level are averaged over about 0.1 eV, so beside a steep edge they take in its tail.", "The rest of the states lies in shells that aren't named, such as most elements' outer s, or in no orbital, as between the atoms. Most metals' empty p shells aren't projected on, so their neighbours' counts and shares take in part of that weight.", "The d shell of Sc is wide enough to take in part of the neighbours' states, so its weight in the filled states and at the Fermi level can be too high.", "The remaining notes are on the crystal's structure and ground state.", "r²SCAN puts the magnetic metals Cr, Fe and Co too low in energy beside many of their compounds, so one that has been made can seem unstable, most of all where that element is among its competing phases.", "r²SCAN can give a metal moments that are too large, or that the real one lacks, and can choose the wrong order."], "structure": {"cell": {"a": 7.155}, "sites": [["Sc", "4a", 0, 0, 0], ["Cr", "4c", 0.25, 0.25, 0.25], ["Zn", "16e", 0.6247, 0.6247, 0.6247]], "relaxed_in": "r²SCAN", "starting_structure": "a calculated one from the Alexandria database"}, "values": {"filled_shells": {"Sc 3d": {"electrons_per_atom": 2.2, "centre_eV": -2.15, "lower_mark_eV": -6.2, "upper_mark_eV": -0.5}, "Cr 3d": {"electrons_per_atom": 5.2, "centre_eV": -2.25, "lower_mark_eV": -3.8, "upper_mark_eV": -1.3}, "Zn 3d": {"electrons_per_atom": 10.0, "centre_eV": -7.94, "lower_mark_eV": -8.6, "upper_mark_eV": -7.4}}, "states_at_the_fermi_level_per_eV_per_atom": 0.22, "mean_states_per_eV_per_atom_in_ranges_from_the_fermi_level": {"−1.5 to 0 eV": 0.34, "−0.3 to 0 eV": 0.19, "0 to 0.3 eV": 0.35, "0 to 1.5 eV": 0.64}, "shares_at_the_fermi_level_percent": {"Sc 3d": 36, "Cr 3d": 26, "Zn 3d": 2, "the rest": 37}, "states_at_the_fermi_level_per_eV_per_atom_of_its_element": {"Sc 3d": 0.47, "Cr 3d": 0.34, "Zn 3d": 0.006}}, "ground_state": {"method": "r²SCAN", "program": "our DFT code", "energy_above_hull_meV_per_atom": 11, "magnetic_order": "ferromagnetic"}, "notes_on_the_results": {"notes": ["Within 1.5 eV of the Fermi level the density of states, per eV and atom and averaged over about 0.1 eV, is highest (0.99) at +0.50 eV. It stays above half of that from +0.23 to +1.48 eV. Within 1.5 eV of the Fermi level it is lowest (0.16) at −0.35 eV."]}, "run_times": {"this_property": ["Our DFT code, r²SCAN single point with density of states (6 atoms, 9×9×9 k-mesh, 16×16×16 k-mesh for the density of states, spin-polarised): 77 s on 4 vCPUs (Intel Xeon)."]}}